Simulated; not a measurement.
{"series": "Crystals of M(C14H20NSi2)(NMe2) (C14H20NSi2 is C[Si](C)([N-][Si](C)(C)[c-]1cccc1)[c-]1cccc1; NMe2 is C[N-]C)", "what_changes": "the metal M, or the crystal's form", "about": "These values are gathered from the members' own records, and the series may have further members that aren't given here. A pair of members is compared in the methods that have both. The methods disagree on it if two put it in opposite orders, each by more than any stated margin, and it's otherwise too close to tell if one is within that margin. Signs are counted likewise. A percentage is null where the mean size is within the margin. Agreement between methods doesn't show that they're right.", "quantities": [{"quantity": "the static energy of sublimation, in kJ/mol", "methods_and_checks": ["Plane-wave PAW DFT in VASP 6.6.1, at 520 eV, without spin–orbit coupling. rev-vdW-DF2 relaxed the crystal, with its cell and in its starting symmetry unless a mode at Γ proved clearly unstable, and the free molecule. r²SCAN-D4, r²SCAN+rVV10 and, in all but the dearest crystals, PBE0-D4 are single points on those structures. The compound is taken to stay this crystal and to evaporate whole: melting, other crystal forms, the loss of a ligand and decomposition weren't calculated, so a value doesn't show that it can be sublimed. In a check against measurements, rev-vdW-DF2 met our marks for enthalpies and temperatures, but missed our mark for changes between like compounds. They're mostly halides, carbonyls, cyclopentadienyls and β-diketonates, with no amide or alkoxide. Some vibrations, single points and gases' shapes were redone after its first scores. On 69 measured crystals the enthalpy's mean error was 13% in rev-vdW-DF2, 13% in r²SCAN-D4, 19% in r²SCAN+rVV10 and 11% in PBE0-D4, with biases of +8%, +3%, +17% and +3%. Part of that is the measurements', as two of one compound differ by 13% on average, in the 39 that have several. In rev-vdW-DF2 the change between 92 like pairs was off by 14 kJ/mol (81% of its mean size), with the right sign in 40 of the 53 changes of 10 kJ/mol or more. On 29, the kelvins at which a measured pressure is reached were off by 8%, 12%, 8% and 12%, in that order of methods, and the pressures by a mean 1.0, 1.6, 1.0 and 1.7 powers of ten. For the 16 metal-organics, hypothetical packings included, log10 of the calculated pressure over the measured one averaged +1.2, +1.9, +0.1 and +2.4, and 9 M(acac)3's entropies of sublimation were 12 to 20% too high, which r²SCAN+rVV10's high enthalpies offset. Hypothetical packings were off by 24% in 25 enthalpies and 15% in 6 temperatures, in rev-vdW-DF2. The worst temperature, ZrBr4's, was off by -44%."], "members": [{"member": "Zr(C14H20NSi2)(NMe2) in P2_1/c, COD 4071855", "rev-vdW-DF2": 120.6, "r²SCAN-D4": 105.6, "r²SCAN+rVV10": 123.1, "PBE0-D4": 103.1}, {"member": "Hf(C14H20NSi2)(NMe2) in P2_1/c, hypothetical, packed as its analogue in COD 4071855", "rev-vdW-DF2": 120.3, "r²SCAN-D4": 104.9, "r²SCAN+rVV10": 122.7, "PBE0-D4": 102.7}], "agreement": {"margin": 2.0, "all methods": {"on_each_member's_sign": {"agree": 2, "disagree": 0}, "on_each_pair's_order": {"agree": 0, "disagree": 0, "too_close_to_tell": 1}}, "r²SCAN-D4 against rev-vdW-DF2": {"on_each_member's_sign": {"agree": 2, "disagree": 0}, "on_each_pair's_order": {"agree": 0, "disagree": 0, "too_close_to_tell": 1}, "mean_difference": -15.2, "mean_absolute_difference_as_percent_of_the_mean_size": 12.6, "mean_absolute_difference_in_changes_between_members_as_percent_of_their_mean_size": null}, "r²SCAN+rVV10 against rev-vdW-DF2": {"on_each_member's_sign": {"agree": 2, "disagree": 0}, "on_each_pair's_order": {"agree": 0, "disagree": 0, "too_close_to_tell": 1}, "mean_difference": 2.45, "mean_absolute_difference_as_percent_of_the_mean_size": 2.0, "mean_absolute_difference_in_changes_between_members_as_percent_of_their_mean_size": null}, "PBE0-D4 against rev-vdW-DF2": {"on_each_member's_sign": {"agree": 2, "disagree": 0}, "on_each_pair's_order": {"agree": 0, "disagree": 0, "too_close_to_tell": 1}, "mean_difference": -17.5, "mean_absolute_difference_as_percent_of_the_mean_size": 14.6, "mean_absolute_difference_in_changes_between_members_as_percent_of_their_mean_size": null}}}]}